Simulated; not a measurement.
{"step": "CH2CCC* → CHCCC* + H*", "face": "ScSi(010)", "about": "Part of a network of reactions for the thermal atomic layer deposition of ScSi on itself. The slab was cut from the crystal at rev-vdW-DF2's lattice (a = 3.975, b = 9.870, c = 3.658 Å), and is 7.6 Å thick, with its lowest 50% of atoms held and Sc and Si outermost. In rev-vdW-DF2 it had the lowest surface energy of 26 endings of 9 low-index faces that aren't polar, each in its smallest cell, at chemical potentials midway between those of the film's equilibria with its two neighbouring solids. In rev-vdW-DF2's tests of this slab with Cl, CO and an adatom, a finer k-mesh than the energies' moved an energy of adsorption by up to 0.01 eV (0.6%), a wider cell (where the site was the same) by 0.007 eV (0.3%), and more held layers by 0.02 eV (1.1%), where the percentages are of those energies' mean size. Its low work function can bring the program's warning of density in the vacuum, but 7.5 Å more vacuum moved the energies of HN(CH₃)₂, CH₃ and Br by at most 0.001 eV (0.1% of their binding).", "method": "Plane-wave PAW DFT in our DFT code. rev-vdW-DF2 made the structures and vibrations, from starts that learned potentials proposed, and r²SCAN+rVV10, optB88-vdW and RPBE are single points on those structures. optB88-vdW is close kin to rev-vdW-DF2, so their agreement shows little, and RPBE has no dispersion, so it binds large fragments too weakly. A star marks what is adsorbed. Each fragment is alone in its cell on a clean face, where a film that grows is crowded and rough. Energies are electronic, with no zero-point energy unless they say so. The slab is Sc32Si32, with its lowest 32 atoms held, in a cell of 1.16 nm² by 25 Å, with a dipole correction. Its k-mesh is 2×2 shifted for structures and 3×3 for energies, which are extrapolated from a Gaussian smearing of 0.2 eV. Each energy had a search for lower electronic states. rev-vdW-DF2's also tested for a magnet, and the other methods have spin only where it found one. Wavenumbers are with the slab held still, so by the reduced mass the stretch of a bond to one of its atoms is too low, by up to about half where that atom is much the lighter. Reactants and products are each at their lowest found, and apart, from runs that aren't among those timed here. Atoms count as bonded within 1.22 times the sum of their covalent radii plus 0.1 Å, and hollows of different stacking aren't told apart.", "search": "The learned potential PET-MAD began 18 scans and 40 guesses with the bonds half made, and refined the lowest, which it also tried at 24 other places. Another learned potential climbed from 32 copies of the lowest tops. DFT tried 3 of the lowest paths, and a lower one may exist. Moves between sites and conformers are taken to be faster than the step. One calculator jumped between all these structures, which is the likely cause of any warning on its trajectory's energy.", "known_errors": ["Against 15 barriers of small molecules on Ru, Rh, Ir and NiAl, derived from measurements (three are those of functionals that match molecular beams, one of them RPBE), the mean absolute error was 0.41 eV (46% of the mean size) in rev-vdW-DF2, 0.50 (55%) in r²SCAN+rVV10, 0.35 (39%) in optB88-vdW and 0.16 (18%) in RPBE. On average rev-vdW-DF2 put the 7 from the gas 0.56 eV (77%) too low, the 5 splittings on the surface 0.29 eV (31%) too low and the 3 recombinations 0.28 eV (22%) too high. In rev-vdW-DF2, 29 differences between them of over 0.2 eV (0.87 on average) were 58% off, and 86% had the right sign. So rev-vdW-DF2 missed our pass mark (0.2 eV and 25%, with differences under 50% off and 85% right in sign). RPBE met it. Trends between faces are barely tested. No measured case had a halogen, a precursor or a large ligand, or was on Mo or a silicide.", "A random 162 steps were searched again on PET-MAD alone, about three times as hard and from another seed. In rev-vdW-DF2 its top was over 0.1 eV lower (about 14% of a typical barrier) in 24, and that much higher in 11. Only 10 of the lower ones were converged saddles that lead to the products, and those were at most 0.5 eV lower.", "As a test of the program alone, VASP made r²SCAN+rVV10 single points on the same structures for 1099 steps of smaller fragments without spin. Its barriers differed from our DFT code's by a mean 0.004 eV (0.6% of their mean size), and by at most 0.03."], "outcome": "The top is a saddle that was converged on DFT's forces, with a negative curvature along its mode. DFT relaxations from its two sides gave the structures before and after it. Those could stop at 0.05 eV/Å, so either may be a shelf and no true minimum.", "top_above_the_reactants_eV": {"rev-vdW-DF2": 1.08, "r²SCAN+rVV10": 1.17, "optB88-vdW": 1.1, "RPBE": 1.16, "range": "0.09 eV, 8% of their mean size (0.09 eV without RPBE)"}, "reaction_energy_eV": {"rev-vdW-DF2": 0.41, "r²SCAN+rVV10": 0.42, "optB88-vdW": 0.34, "RPBE": 0.35, "range": "0.08 eV, 21% of their mean size (0.08 eV without RPBE)", "signs": "agree"}, "rates": {"about": "By transition-state theory, at kT/h over the highest in free energy of the top and the two sides, with no tunnelling, diffusion or count of equivalent paths. Where two fragments meet, a constant is per site, and is to be multiplied by both coverages. The adsorbate's atoms vibrate harmonically on a rigid slab, with imaginary modes and those under 50 cm⁻¹ raised to that, which understates the entropy of what is loosely bound.", "°C": [200, 300, 400], "forward": {"rev-vdW-DF2_zero_point_change_to_the_top_eV": -0.19, "rev-vdW-DF2_prefactor_over_the_top_at_300_°C_per_s": "5.5e+12", "log10_rate_constant_per_s": {"rev-vdW-DF2": [3.2, 4.9, 6.2], "r²SCAN+rVV10": [2.3, 4.2, 5.5], "optB88-vdW": [3.0, 4.8, 6.0], "RPBE": [2.4, 4.3, 5.6], "range": [0.9, 0.7, 0.7], "range_without_RPBE": [0.9, 0.7, 0.7]}}, "backward": {"rev-vdW-DF2_zero_point_change_to_the_top_eV": -0.05, "rev-vdW-DF2_prefactor_over_the_top_at_300_°C_per_s": "4.7e+12", "log10_rate_constant_per_s": {"rev-vdW-DF2": [6.0, 7.2, 8.1], "r²SCAN+rVV10": [5.2, 6.5, 7.5], "optB88-vdW": [5.0, 6.4, 7.3], "RPBE": [4.6, 6.0, 7.1], "range": [1.4, 1.2, 1.0], "range_without_RPBE": [1.0, 0.8, 0.8]}}}, "in_rev-vdW-DF2": {"apart": {"CH2CCC*": "C to 2 Sc and 1 Si; C to 2 Sc (×2); C to 1 Sc", "CHCCC*": "C to 2 Sc and 1 Si; C to 2 Sc; C to 1 Sc (×2)", "H*": "H to 2 Sc"}, "along_the_path": {"before": {"eV_against_the_top_on_the_structures_mesh": -1.07, "parting_C4–H6_Å": 1.1, "bonded": "C to 2 Sc and 1 Si; C to 2 Sc (×2); C to 1 Sc"}, "top": {"eV_against_the_top_on_the_structures_mesh": 0.0, "parting_C4–H6_Å": 1.77, "bonded": "C to 2 Sc and 1 Si; C to 2 Sc (×2); C to 1 Sc; H to 1 Sc"}, "after": {"eV_against_the_top_on_the_structures_mesh": -0.28, "parting_C4–H6_Å": 2.85, "bonded": "C to 2 Sc and 1 Si; C to 2 Sc (×2); C to 1 Sc; H to 2 Sc"}}, "at_the_top": {"bonds_to_the_slab_Å": {"C1–Si(s)": [1.95], "C1–Sc(s)": [2.3, 2.37], "C2–Sc(s)": [2.43, 2.57], "C3–Sc(s)": [2.29], "C4–Sc(s)": [2.42, 2.42], "H6–Sc(s)": [2.0]}, "own_bonds_Å": {"C1–C2": 1.39, "C2–C3": 1.3, "C3–C4": 1.37, "C4–H5": 1.1}, "bader_charge_e": -2.72, "bader_charges_e": {"C1": -1.17, "C2": -0.48, "C3": -0.31, "C4": -0.42, "H5": 0.02, "H6": -0.36}, "work_function_eV": {"clean": 2.93, "with_it": 3.48}, "d_band_centre_of_the_bonded_atoms_when_clean_eV": 1.38, "largest_move_of_a_slab_atom_Å": 0.42, "wavenumbers_cm-1": "918i 166 188 269 290 361 378 405 481 499 551 626 847 979 1162 1280 1789 2919", "structure_Å": "C1 0.00 0.00 1.09; C2 -0.30 -1.26 1.59; C3 -0.66 -2.43 2.02; C4 -0.97 -3.76 1.92; H5 -0.92 -4.40 2.82; H6 -2.56 -3.76 1.14; Si(s) 0.49 -0.34 -0.76; Sc(s) 0.22 2.11 0.19; Sc(s) -2.12 -0.27 0.07; Sc(s) 0.53 -3.04 0.16; Sc(s) -1.74 -5.36 0.28"}}, "run_times": ["a search for a fragment's poses with the learned potential PET-MAD (70 atoms): 423 s on 16 vCPUs (AMD EPYC).", "a search for a step's saddles with the learned potential PET-MAD (70 atoms): 556 s on 16 vCPUs (Intel Xeon).", "rev-vdW-DF2 search for a saddle and its ends in our DFT code, with the learned potential PET-MAD choosing the steps, 2 runs (70 atoms): 468 to 642 s each on 16 vCPUs (AMD EPYC).", "rev-vdW-DF2 relaxation of a slab in our DFT code (64 atoms): 66 s on 16 vCPUs (Intel Xeon).", "rev-vdW-DF2 single point on a slab in our DFT code, with a search for lower electronic states, 3 runs (64 to 70 atoms): 26 to 457 s each on 16 vCPUs (AMD EPYC, Intel Xeon).", "r²SCAN+rVV10 single point on a slab in our DFT code, with a search for lower electronic states, 2 runs (64 to 70 atoms): 99 to 152 s each on 16 vCPUs (AMD EPYC).", "optB88-vdW single point on a slab in our DFT code, with a search for lower electronic states, 2 runs (64 to 70 atoms): 34 to 83 s each on 16 vCPUs (AMD EPYC, Intel Xeon).", "RPBE single point on a slab in our DFT code, with a search for lower electronic states, 2 runs (64 to 70 atoms): 48 to 95 s each on 16 vCPUs (Intel Xeon).", "searches for saddles and their ends with a learned potential, and not DFT (70 atoms): 28 s on one shared H100.", "rev-vdW-DF2 force constants of an adsorbate by finite differences in our DFT code (70 atoms): 443 s on 16 vCPUs (AMD EPYC)."]}